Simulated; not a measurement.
{"formula": "Cs3CaNp2O9", "space_group": "P-3m1", "property": "magnetic ground state among collinear orders", "method": {"name": "r²SCAN", "program": "dft", "known_error": "On compounds of Ce, Yb and the actinides in our tests, it told rightly whether a magnet has a net moment or is an antiferromagnet in 29 of 41, and gave moments to 30 of 43 that have no magnetic order."}, "notes": ["The moments are spins alone, and a site's is that within a sphere whose radius is about 0.4 of its atom's shortest bond.", "A label such as O2 counts that element's sites, in the structure's order.", "The values with spin–orbit coupling rest on a further run, with no atom moved and the spins started along c. All the others leave it out.", "A partly filled 5f shell has several states in r²SCAN, and a calculation can end in one that is up to 0.1 eV per atom above the lowest, with another gap and another ranking of the magnetic orders.", "The moments on neptunium are the spins alone, without the orbital moment, which opposes the spin and is usually as large or larger. The real moments on neptunium, and their order, may be quite different, or they may vanish.", "r²SCAN can give a metal moments that are too large, or that the real one lacks, and can choose the wrong order."], "caution": "Some of these results are doubtful; see the notes after them.", "structure": {"cell": {"a": 6.219, "c": 7.627}, "sites": [["Cs", "1a", 0, 0, 0], ["Cs", "2d", "1/3", "2/3", 0.3422], ["Ca", "1b", 0, 0, 0.5], ["Np", "2d", "1/3", "2/3", 0.8399], ["O", "3e", 0.5, 0, 0], ["O", "6i", 0.1836, 0.8164, 0.6908]], "relaxed_in": "r²SCAN", "starting_structure": "a calculated one from the Alexandria database"}, "values": {"magnetic_order": "antiferromagnetic", "kind_of_order_is_decided_in_this_method": true, "net_moment_μB_per_formula_unit": 0.0, "site_moments_μB": {"Np": [0.54, -0.54], "O2": [0.03, -0.03]}, "with_spin_orbit": {"sizes_of_spin_moments_μB": {"Np": 0.47}}, "without_it_on_the_same_k_points": {"sizes_of_spin_moments_μB": {"Np": 0.54}}, "list_of_orders": [{"order": "the ground state's order (spins opposed in all of the Np–Np pairs at 4.34 Å and all at 6.31 Å)", "energy_meV_per_magnetic_atom": -5.3}, {"order": "spins opposed in all of the Np–Np pairs at 4.34 Å and none at 6.31 Å", "energy_meV_per_magnetic_atom": -5.0}, {"order": "spins opposed in 2/3 of the Np–Np pairs at 4.34 Å and 2/3 at 6.31 Å", "energy_meV_per_magnetic_atom": -3.6}, {"order": "spins opposed in 2/3 of the Np–Np pairs at 4.34 Å and 1/3 at 6.31 Å", "energy_meV_per_magnetic_atom": -3.4}, {"order": "parallel spins", "energy_meV_per_magnetic_atom": 0}]}, "ground_state": {"method": "r²SCAN", "program": "dft", "energy_above_hull_meV_per_atom": 92}, "notes_on_the_results": {"notes": ["By their coarse meshes of k-points, the list's energies can be several meV off.", "Spins are opposed in all of the Np–Np pairs at 4.34 Å and in none at 6.22 Å. The spins form alternating (001) layers, 2.4 to 5.2 Å apart. The pairs that O bridges at over 140° are Np–O–Np at 4.34 Å (180°), all opposed.", "This is the lowest state found from 13 collinear starts. The list's distances and energies, per Np, are from rougher runs with fewer k-points, on the structure relaxed from parallel spins. With the full k-points, and relaxed only where that promised a gain, this state lies 5.3 meV per Np below parallel spins. Relaxing this order promised next to no gain, so its structure is the one to which the parallel start relaxed. The list leaves out further states, from −1.6 up.", "The ground state's Fermi level lies less than 0.1 eV above a gap of about 0.6 eV, with 1 electron between them for every 15 atoms, and less than 0.1 eV below a gap of about 1.4 eV, with 1 hole between them for every 15 atoms. r²SCAN puts the filled 5f levels of neptunium too high and the empty ones too low, which can close a gap. Such salts are usually insulators, so the real crystal may well have a gap."]}}